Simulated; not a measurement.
{"formula": "NbVS4", "space_group": "Pm", "property": "electric field gradients and quadrupole couplings", "method": {"name": "r²SCAN+rVV10", "program": "dft", "known_error": "In our tests on 74 crystals, none a known magnet or with a U, 83 quadrupole couplings lay typically 10% from the measured ones, but small ones can be far off, and in four salts with nearly degenerate d orbitals Fe's Mössbauer splittings were mostly 1.6 to 3 times too large."}, "notes": ["The gradients are for atoms at rest. Vzz is the tensor's principal value of largest size. A coupling is the size of eQVzz/h, for the isotope's tabulated quadrupole moment Q (Stone, IAEA, INDC(NDS)-0833, 2021). A site's number counts its element's sites in the structure's order.", "The gradients are those of the magnetic state, whose order, uneven filling of the orbitals or slight distortion can give a site a gradient or an asymmetry that the structure's symmetry forbids. Where it makes a site's atoms differ, the largest is given. An NQR line leaves out the hyperfine field of that order, which would split it.", "The remaining notes are on the crystal's structure and ground state.", "Without a U, the gap in r²SCAN+rVV10 of a compound with moments on an open d shell can be several times too narrow.", "r²SCAN+rVV10 can choose the wrong magnetic order, or give one to a crystal that really has none."], "values": {"sites": {"Nb": {"Vzz_1e21_V_per_m2": -9.51, "asymmetry": 0.2, "Vzz_axis": "at 52° to its shortest bond (to S)", "isotope": "93Nb", "quadrupole_coupling_size_MHz": 73.6, "highest_NQR_line_MHz": 12.2}, "V": {"Vzz_1e21_V_per_m2": -4.86, "asymmetry": 0.58, "isotope": "51V", "quadrupole_coupling_size_MHz": 6.11, "highest_NQR_line_MHz": 1.26}, "S1": {"Vzz_1e21_V_per_m2": -5.26, "asymmetry": 0.63, "isotope": "33S", "quadrupole_coupling_size_MHz": 8.82, "highest_NQR_line_MHz": 4.69}, "S2": {"Vzz_1e21_V_per_m2": -5.1, "asymmetry": 0.63, "isotope": "33S", "quadrupole_coupling_size_MHz": 8.56, "highest_NQR_line_MHz": 4.55}, "S3": {"Vzz_1e21_V_per_m2": -3.69, "asymmetry": 0.78, "isotope": "33S", "quadrupole_coupling_size_MHz": 6.19, "highest_NQR_line_MHz": 3.39}, "S4": {"Vzz_1e21_V_per_m2": -3.8, "asymmetry": 0.77, "isotope": "33S", "quadrupole_coupling_size_MHz": 6.38, "highest_NQR_line_MHz": 3.49}}}, "structure": {"cell": {"a": 5.652, "b": 3.274, "c": 6.374, "beta": 107.37}, "sites": [["Nb", "1a", 0, 0, 0], ["V", "1b", 0.4978, 0.5, 0.0003], ["S", "1a", 0.2561, 0, 0.753], ["S", "1a", 0.4228, 0, 0.2478], ["S", "1b", 0.7371, 0.5, 0.748], ["S", "1b", 0.9079, 0.5, 0.2538]], "relaxed_in": "r²SCAN+rVV10", "starting_structure": "a calculated one from the Open Quantum Materials Database"}, "ground_state": {"method": "r²SCAN+rVV10", "program": "dft", "energy_above_hull_meV_per_atom": 39, "magnetic_order": "antiferromagnetic"}, "notes_on_the_results": {"notes": ["By Löwdin's projections, Nb's d orbitals hold 3.98 electrons, and dxy + dx²−y² − (dxz + dyz)/2 − dz² is +0.03, with z along the axis of Vzz. These counts move charge from anions to cations, so they compare only between sites with like neighbours, and to about 0.03 electron. A positive imbalance makes Vzz more positive, but uneven p orbitals, which aren't counted, often outweigh it.", "The remaining notes are on the crystal's structure and ground state.", "The crystal's relaxation began in space group Amm2 with 6 atoms in the primitive cell, and didn't keep that symmetry."]}, "run_times": {"this_property": ["r²SCAN+rVV10 single point with electric field gradients (12 atoms, 384 k-points, spin-polarised): 34 s on 16 vCPUs (AMD EPYC).", "r²SCAN+rVV10 single point (12 atoms, 384 k-points, spin-polarised): 50 s on 16 vCPUs (AMD EPYC).", "Together these used 22 vCPU-minutes."]}}